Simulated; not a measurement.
{"formula": "MoS2", "space_group": "R3m", "property": "a dopant's or impurity's charge states, levels and formation energy", "of": {"defect": "B on S's site", "site": ["S", "3a", 0, 0, 0.2497]}, "series": ["Guests on S's site in MoS2 (R3m)", "B on S's site in different crystals"], "results": {"r²SCAN+rVV10": {"method": {"name": "r²SCAN+rVV10 supercell at one k-point, searched from several starting structures in PBEsol, corrected for its size, and set against HSE06's band edges, with the energies of the states that are stable or nearly so from a larger supercell of 96 atoms at four k-points", "program": "VASP 6.6.1 for the supercells and the alignment of the band edges, and our DFT code for the host's permittivities, gap in HSE06 and competing phases, with our own scripts for the search, the relaxations and the size correction", "known_error": "As it's run here, against 16 measured levels of s and p elements on a site (12 in Si or Ge), this method was 0.09 eV off on average, or 7% of the gap (34% at worst), where guessing mid-gap is 31% off. That passed our mark. It gave no value for 2 more. The tests of the method as it's run here weren't blind: the calculation, and our rules for which values count, were refined after results on those cases had been seen, though nothing was fitted to them. Formation energies were checked only for 8 interstitial 3d metals in Si, and were 0.43 eV (16%) from measured ones on average, and mostly too low.", "formation_energies": "They are VASP's, all raised by 0.01 eV, which is our DFT code's difference from it on single points at a charge of −1, each with its own elements. That is because VASP's PAW files here are lighter."}, "values": {"host_band_gap_in_HSE06_eV": 1.43, "stable_charges": [0, -1], "transition_levels": [{"charges": "0/-1", "rests_on": "a hydrogen-like model with r²SCAN's band mass", "above_valence_band_eV": 0.08, "below_conduction_band_eV": 1.34, "kind": "shallow acceptor"}], "formation_energy_with_fermi_level_at_valence_band_top_eV": {"0": 3.26, "-1": 3.35, "-2": 5.13}, "formation_energy_with_fermi_level_in_mid_gap_eV": 2.63, "growth_for_these_energies": {"favours_the_defect": "most", "chemical_potentials_from_elements_at_0_K_eV": {"B": -0.2, "S": -1.0}, "in_equilibrium_with": ["solid MoB₂ from the Materials Project"]}}, "bader_charges": {"method": "Bader's partition of r²SCAN+rVV10's density in our DFT code, on VASP's structures and spins, in units of e. They are usually much smaller than formal charges.", "by_the_cell's_charge": {"−1": {"guest": -0.33, "atom_that_it_replaces": -0.66, "nearest_neighbours": [{"element": "Mo", "count": 3, "mean_charge": 1.2, "in_the_perfect_crystal": 1.33}, {"element": "S", "count": 1, "mean_charge": -0.66, "in_the_perfect_crystal": -0.66}]}}}, "second_code": {"method": "Our DFT code repeated the stable states in r²SCAN+rVV10 as single points on VASP's structures and spins, with its own PAW files and its own energies of the elements. It then searched each for a lower electronic state, with the spin free and the atoms held. The structures, the band edges, any change in a larger supercell and any hydrogen-like estimate are taken from the first calculation, so those aren't checked.", "formation_energy_from_the_elements_in_mid_gap": {"VASP_eV": 3.42, "dft_eV": 3.43, "difference_as_percent": 0.2}, "search_by_charge": {"−1": "It found no state more than 0.05 eV lower."}}}, "HSE06": {"method": {"name": "HSE06 supercell at one k-point, with the atoms relaxed from where r²SCAN+rVV10 left them after a search in PBEsol, and corrected for its size, with r²SCAN+rVV10's changes of energy in a larger supercell of 96 atoms at four k-points", "program": "Our DFT code, after the semilocal runs in VASP 6.6.1, with our own scripts for the search, the relaxations and the size correction", "known_error": "As it's run here, against 18 measured levels of s and p elements on a site (13 in Si or Ge), this method was 0.08 eV off on average, or 9% of the gap (36% at worst), and mostly too high, where guessing mid-gap is 32% off. That passed our mark. The tests of the method as it's run here weren't blind: the calculation, and our rules for which values count, were refined after results on those cases had been seen, though nothing was fitted to them."}, "values": {"host_band_gap_eV": 1.3, "stable_charges": [0, -1], "transition_levels": [{"charges": "0/-1", "rests_on": "a hydrogen-like model with r²SCAN's band mass", "above_valence_band_eV": 0.08, "below_conduction_band_eV": 1.21, "kind": "shallow acceptor"}]}}, "DD-RSH-CAM": {"method": {"name": "DD-RSH-CAM supercell at one k-point, with the atoms relaxed from where r²SCAN+rVV10 left them after a search in PBEsol, and corrected for its size, with r²SCAN+rVV10's changes of energy in a larger supercell of 96 atoms at four k-points", "program": "Our DFT code, after the semilocal runs in VASP 6.6.1, with our own scripts for the search, the relaxations and the size correction", "known_error": "As it's run here, against 16 measured levels of s and p elements on a site (13 in Si or Ge), this method was 0.10 eV off on average, or 10% of the gap (42% at worst), and mostly too high, where guessing mid-gap is 31% off. That passed our mark. It gave no value for 2 more. The tests of the method as it's run here weren't blind: the calculation, and our rules for which values count, were refined after results on those cases had been seen, though nothing was fitted to them."}, "values": {"host_band_gap_eV": 1.32, "stable_charges": [0, -1], "transition_levels": [{"charges": "0/-1", "rests_on": "a hydrogen-like model with r²SCAN's band mass", "above_valence_band_eV": 0.08, "below_conduction_band_eV": 1.24, "kind": "shallow acceptor"}]}}}, "agreement": "The functionals r²SCAN+rVV10, HSE06 and DD-RSH-CAM agree that this defect can turn negative (an acceptor level), and that it is stable at a charge of 0 and −1. A level counts here however deep it is, and needn't dope the crystal. The one level that can be compared is (0/−1): r²SCAN+rVV10, HSE06 and DD-RSH-CAM make it shallow by the same hydrogen-like model, and differ by under 1% of the gap. These results aren't independent: the hybrids start from r²SCAN+rVV10's structures and spins, or from each other's, and try no other charge, and r²SCAN+rVV10 takes HSE06's band edges.", "formation_energy_from_the_elements_in_mid_gap": {"about": "The guest comes from its element at 0 K, and any atom that it replaces returns to its own, so no compound limits their chemical potentials. The Fermi level is in the middle of HSE06's gap, and each method has its own lowest charge there. The elements have r²SCAN's structures and magnetic orders in each method, but for weak moments and moves worth under 0.05 eV, and any change that r²SCAN found in a larger supercell is added in each. Unless it's noted otherwise, the r²SCAN and rev-vdW-DF2 values are VASP's, shifted by our DFT code's difference from it on single points in r²SCAN. The HSE06 value comes from the same code and supercells as its levels, with no dispersion forces. The rev-vdW-DF2 value comes from single points in VASP on r²SCAN's structures and spins, at each charge within 0.5 eV of the lowest in r²SCAN. HSE06's and rev-vdW-DF2's formation energies haven't been checked against measurements.", "r²SCAN+rVV10": {"program": "VASP, shifted towards our DFT code", "charge": -1, "energy_eV": 3.43}, "HSE06": {"program": "our DFT code", "charge": -1, "energy_eV": 3.21, "by_charge_with_fermi_level_at_valence_band_top_eV": {"−1": 3.86}}, "rev-vdW-DF2": {"program": "VASP, shifted towards our DFT code", "charge": -1, "energy_eV": 3.36}, "agreement": {"on_the_sign": "they agree", "spread_eV": 0.22, "spread_as_percent_of_the_mean_size": 7}}, "explaining_quantities": {"about": "These are for the first supercell, and the charges that came out stable, except those whose energy is only an estimate. Each functional relaxes from the last one's structure, and stops once it's predicted to gain under 8 meV more (16 in r²SCAN, after its first step), so distances may be a few hundredths of an Å off its own minimum, or still the last one's. One k-point can split bonds that should be equal, by as much as 6% for a soft centre in a narrow gap, and so a splitting of that size doesn't show a real distortion. A guest's move off its site may be false too. Orbitals are Kohn–Sham ones at the supercell's one k-point, which misses the band edges, and count from that functional's own valence-band top with no correction for the cell's charge, so they aren't transition levels. The nearest atoms needn't all be bonded.", "host_band_edges_on_r²SCAN+rVV10's_structure_with_the_mean_potentials_aligned": {"r²SCAN+rVV10": {"valence_band_top_eV": 0.0, "conduction_band_bottom_eV": 1.03}, "HSE06": {"valence_band_top_eV": -0.29, "conduction_band_bottom_eV": 1.14}}, "host_static_permittivity_in_r²SCAN_principal_values": [5.9, 14.9, 14.9], "r²SCAN+rVV10": {"moments_and_shares": "within VASP's atomic spheres", "nearest_atoms_of_the_replaced_atom_Å": {"Mo": [2.4, 2.4, 2.4]}, "by_charge": {"-1": {"no_atom_moved_in_this_functional": true, "nearest_atoms_Å": {"Mo": [2.12, 2.12, 2.12], "S": [2.47]}, "guest_off_its_site_Å": 0.65, "largest_move_of_a_host_atom_Å": 0.09, "the_cell's_moment_μB": 0, "highest_filled_orbital": {"eV": -0.37, "percent_on_the_guest": 4}, "lowest_empty_orbital": {"eV": 1.16, "percent_on_the_guest": 4}}}}, "HSE06": {"moments_and_shares": "Hirshfeld's and Voronoi's, in our DFT code", "nearest_atoms_of_the_replaced_atom_Å": {"Mo": [2.39, 2.39, 2.39]}, "by_charge": {"-1": {"no_atom_moved_in_this_functional": true, "nearest_atoms_Å": {"Mo": [2.11, 2.11, 2.12], "S": [2.43]}, "guest_off_its_site_Å": 0.65, "largest_move_of_a_host_atom_Å": 0.09, "the_cell's_moment_μB": 0, "highest_filled_orbital": {"eV": -0.46, "percent_on_the_guest": 5}, "lowest_empty_orbital": {"eV": 1.54, "percent_on_the_guest": 2}}}}, "DD-RSH-CAM": {"moments_and_shares": "Hirshfeld's and Voronoi's, in our DFT code", "nearest_atoms_of_the_replaced_atom_Å": {"Mo": [2.39, 2.39, 2.39]}, "by_charge": {"-1": {"no_atom_moved_in_this_functional": true, "nearest_atoms_Å": {"Mo": [2.11, 2.11, 2.12], "S": [2.43]}, "guest_off_its_site_Å": 0.65, "largest_move_of_a_host_atom_Å": 0.09, "the_cell's_moment_μB": 0, "highest_filled_orbital": {"eV": -0.44, "percent_on_the_guest": 5}, "lowest_empty_orbital": {"eV": 1.56, "percent_on_the_guest": 2}}}}}, "structure": {"host": {"relaxed_in": "r²SCAN+rVV10", "relaxed_by": "our DFT code", "cell": {"a": 3.175, "c": 18.585}, "sites": [["Mo", "3a", 0, 0, 0], ["S", "3a", 0, 0, 0.2497], ["S", "3a", 0, 0, 0.417]], "starting_structure": "a measured one from the Crystallography Open Database"}, "defect_in_r²SCAN+rVV10": {"supercell_vectors_Å": [[6.351, -3.667, -6.195], [0.0, 7.333, -6.195], [6.351, 3.667, 6.195]], "the_16_nearest_atoms_from_the_guest_by_charge_Å": {"-1": [["Mo", 1.64, 0.94, 0.97], ["Mo", -1.64, 0.94, 0.97], ["Mo", 0.0, -1.89, 0.96], ["S", 0.0, 0.0, 2.47], ["S", 1.57, 2.72, -0.64], ["S", -1.57, 2.72, -0.64], ["S", 3.14, 0.0, -0.64], ["S", -3.14, 0.0, -0.64], ["S", 1.57, -2.72, -0.64], ["S", -1.57, -2.72, -0.64], ["Mo", 0.0, 3.67, 0.91], ["Mo", 3.18, -1.84, 0.91], ["Mo", -3.18, -1.84, 0.91], ["S", 3.22, -0.02, 2.49], ["S", 1.59, 2.79, 2.49], ["S", -1.59, 2.79, 2.49]]}}}, "notes": {"on all the methods": ["Charges from +1 to −3 were calculated, in a supercell of 48 atoms whose images lie 9.6 Å apart. There, at one mean-value k-point, away from Γ, VASP relaxed 60 defect structures with PBEsol, and then, with r²SCAN+rVV10, the best at each charge that the defect held. A relaxation stops, often at its first step in the second functional, once it is predicted to gain under 4 meV more in the first or 8 meV in the second (16 after its first step), and that gain is counted. One that runs out of steps may have up to 50 meV left. The size correction (after Kumagai and Oba) uses a static permittivity of 5.9 to 14.9 by axis. That correction takes the crystal as uniform, and served for the search's comparisons of sites, structures and spins in PBEsol and r²SCAN+rVV10, and for relaxation energies. For the formation energies and levels it was then replaced, in each functional and supercell, by a like correction for a Gaussian charge in a stack of dielectric slabs, one for each layer, with 0.7 Å of vacuum between them and the same overall permittivities. That includes a dipole across the nearest gap between layers, whose size was matched to the far atoms' potentials. None of the tests against measurements used the slabs. Of the structures in PBEsol, 20 began from random distortions on the reported site, at charges of 0, −1 and −2, and two of these came to no usable end. Where PBEsol left other forms near the best there, the lowest few were relaxed in r²SCAN+rVV10 too. Last, two in PBEsol began from the best structure of a nearby charge. That stage found no clearly lower state that is counted. That gave a lower state, in the first supercell by 0.22 eV at +1 (from 2 to 0 μB). Each of two sites of S had its own search through the charges. The numbers here are for the site S1, on which the defect costs least in r²SCAN+rVV10, to within 0.05 eV, at a charge of −1.", "Each layer's mean position in its plane was held, since in a supercell one defect can make whole layers slide, as it couldn't in a large crystal.", "The levels on the other site are only for information, and are from r²SCAN+rVV10's energies in the first supercell, counted from HSE06's valence-band top. On S2 it costs 0.02 eV more in mid-gap, and has (0/−1) shallow, about 0.083 eV from the valence-band top by a hydrogen-like model.", "Only the nearest neighbours are listed, so longer bonds may be left out.", "An element's sites are numbered in the order in which the structure lists them.", "Every value leaves out spin–orbit coupling, which in r²SCAN+rVV10 narrows the host's gap by 0.03 eV (3%).", "The host was relaxed with its symmetry kept. On a coarser k-mesh that both codes took, VASP's gap with the supercell's PAW files differs from our DFT code's in HSE06 by +0.014 eV (+1.0%), and in DD-RSH-CAM by +0.005 eV (+0.4%).", "DD-RSH-CAM's share of exact exchange comes from the electronic permittivity in r²SCAN, and wasn't made self-consistent. Fitted to the screening in the random-phase approximation on r²SCAN's bands, its inverse range is 1.39 Å⁻¹.", "The search can still miss a lower structure. In 91 settled defects of a random sample, twelve further random starting structures at each charge that they held lowered the least energy at some Fermi level by over 0.1 eV in 11, in r²SCAN's first supercell. The median of those falls was 0.4 eV (17% of the gap), and the largest 1.9 eV. Counting unstable charges too, 27 of 424 states fell by over 0.1 eV. This record's values include no such further random structures.", "To scale any error here, 0.1 eV is 7% of this crystal's gap in HSE06. The tests and other runs of ours that the methods' notes cite mostly used earlier builds of the programs."], "on r²SCAN+rVV10": ["Aligned by the mean electrostatic potential, HSE06's valence-band top lies 0.29 eV below r²SCAN+rVV10's, and its conduction-band bottom 0.11 eV above r²SCAN+rVV10's, whose gap is 1.03 eV with the supercell's settings. Unless it is said below, a deep level stays put while those edges move, so its depth changes by that edge's shift.", "With r²SCAN+rVV10, VASP also relaxed the states that are stable or nearly so in a larger supercell, of 96 atoms whose images lie 12.7 Å apart, and corrected them likewise. That changed their energies by −0.02 eV at 0 and +0.04 eV at −1. In that cell they and the perfect crystal were last relaxed with four k-points in place of one, which by itself changed their energies by up to 0.01 eV, except that a state with a trapped or a widely spread carrier kept one, and takes that change from a state without it. The results include those changes, while the structures are the first cell's. Any other charge takes the change of the nearest one that was repeated. Counting from the valence-band top, the first cell alone gave (0/−1) shallow, about 0.083 eV from the valence-band top by a hydrogen-like model.", "The level (0/−1) is shallow: no deeper state of its hole was found by a search that began in PBEsol, and a hydrogen-like model with a calculated band mass of 0.74 free-electron masses binds it by roughly 0.083 eV.", "At a charge of −1, it has 3 Mo at 2.12 Å and 1 S at 2.47 Å, where S had 3 Mo at 2.40 Å, and lies 0.7 Å off the site.", "With the Fermi level at the valence-band top, the formation energy is 4.03 eV at a charge of +1. By these runs that charge is never stable, and in a larger cell the defect may not keep it.", "At a charge of −2, where it isn't stable, the last carriers may be the band's own, which only so small a cell holds near the defect.", "The chemical potentials rest on energies at 0 K in r²SCAN+rVV10, by our DFT code, of the elements, the host and any competing phases, each relaxed within its symmetry and searched for lower magnetic states in small cells. Those phases were picked from lists of known and predicted crystals by earlier calculations and learned potentials' estimates, so one may have been missed. Unmeasured cells that seem to be only the host with a little of the guest weren't counted.", "The formation energy depends only on the difference between the two chemical potentials, and other pairs may give the same."], "on HSE06": ["Our DFT code then relaxed the perfect cell and five of the defect's structures in HSE06, on the same lattice but without dispersion forces. The perfect cell's atoms moved by up to 0.02 Å, which gained 0.12 eV, and the defect's structures were given the same moves beforehand. The valence-band top and the gap of 1.30 eV are HSE06's by our DFT code for the crystal's own cell, whose atoms were relaxed likewise, but on a k-mesh and with its symmetry kept. That narrowed the gap by 0.13 eV.", "At each structure's end our DFT code searched for a lower electronic state, with the net spin free. The atoms were held in that search, so it can miss a state that is lower only once they have moved. At a charge of +1 it found a state 0.14 eV lower, with a net moment of 0.0 μB, which isn't counted, since a carrier is in a band or a wide orbital there, which gains too much by exchange with itself in so small a cell.", "With r²SCAN+rVV10, VASP also relaxed the states that are stable or nearly so in a larger supercell, of 96 atoms whose images lie 12.7 Å apart, and corrected them likewise. That changed their energies by −0.02 eV at 0 and +0.04 eV at −1. In that cell they and the perfect crystal were last relaxed with four k-points in place of one, which by itself changed their energies by up to 0.01 eV, except that a state with a trapped or a widely spread carrier kept one, and takes that change from a state without it. HSE06 wasn't run in that cell, and its energies at those charges are given the same changes. Any other charge takes the change of the nearest one that was repeated.", "As the Fermi level rises through the gap, the defect's charge goes from 0 to −1. (0/−1) is shallow: no deeper state of its hole was found, and a hydrogen-like model with a calculated band mass of 0.74 free-electron masses binds it by roughly 0.083 eV. No positive state was found to be stable in the gap (though the crossing (+1/−1) lies only 0.38 eV inside the valence band).", "Counting from the valence-band top, the study from r²SCAN+rVV10's energies, in HSE06's gap of 1.43 eV on r²SCAN's structure, has (0/−1) shallow, about 0.083 eV from the valence-band top by a hydrogen-like model.", "At a charge of −1, it has 3 Mo at 2.11 Å and 1 S at 2.43 Å, where S had 3 Mo at 2.39 Å, and lies 0.7 Å off the site.", "The defect's own relaxation in HSE06 gained 0.00 eV at +1, 0.01 eV at 0, 0.00 eV at −1 and 0.01 eV at −2.", "A shallow level's depth isn't the hybrid's own, since the model takes the mass and permittivity that the study in r²SCAN used."], "on DD-RSH-CAM": ["Our DFT code then relaxed the perfect cell and five of the defect's structures in DD-RSH-CAM, on the same lattice but without dispersion forces. The perfect cell's atoms moved by up to 0.02 Å, which gained 0.13 eV, and the defect's structures were given the same moves beforehand. The valence-band top and the gap of 1.32 eV are DD-RSH-CAM's by our DFT code for the crystal's own cell, whose atoms were relaxed likewise, but on a k-mesh and with its symmetry kept. That narrowed the gap by 0.13 eV. DD-RSH-CAM's share of exact exchange falls from 100% at short range to 8% at long range, which is the inverse of the crystal's electronic permittivity, and is half way between at 0.3 Å. Where a band edge is made of d levels whose shell isn't full, DD-RSH-CAM's gap can be far too wide: by 1 to 3 eV in the monoxides from MnO to NiO (Liu et al., 2020, J. Phys.: Condens. Matter 32, 015502). In our tests it is 0.7 eV too wide in TiO₂, whose shell is empty, and in LiCoO₂, whose cobalt has no moment, it is 6.5 eV where HSE06 gives 4.2.", "At each structure's end our DFT code searched for a lower electronic state, with the net spin free. The atoms were held in that search, so it can miss a state that is lower only once they have moved. At a charge of +1 it found a state 0.15 eV lower, with a net moment of 0.0 μB, which isn't counted, since a carrier is in a band or a wide orbital there, which gains too much by exchange with itself in so small a cell.", "With r²SCAN+rVV10, VASP also relaxed the states that are stable or nearly so in a larger supercell, of 96 atoms whose images lie 12.7 Å apart, and corrected them likewise. That changed their energies by −0.02 eV at 0 and +0.04 eV at −1. In that cell they and the perfect crystal were last relaxed with four k-points in place of one, which by itself changed their energies by up to 0.01 eV, except that a state with a trapped or a widely spread carrier kept one, and takes that change from a state without it. DD-RSH-CAM wasn't run in that cell, and its energies at those charges are given the same changes. Any other charge takes the change of the nearest one that was repeated.", "As the Fermi level rises through the gap, the defect's charge goes from 0 to −1. (0/−1) is shallow: no deeper state of its hole was found, and a hydrogen-like model with a calculated band mass of 0.74 free-electron masses binds it by roughly 0.083 eV. No positive state was found to be stable in the gap (though the crossing (+1/−1) lies only 0.33 eV inside the valence band).", "Counting from the valence-band top, the study from r²SCAN+rVV10's energies, in HSE06's gap of 1.4 eV, has (0/−1) shallow, about 0.083 eV from the valence-band top by a hydrogen-like model.", "At a charge of −1, it has 3 Mo at 2.11 Å and 1 S at 2.43 Å, where S had 3 Mo at 2.39 Å, and lies 0.7 Å off the site.", "The defect's own relaxation in DD-RSH-CAM gained 0.00 eV at +1, 0.00 eV at 0, 0.00 eV at −1 and 0.00 eV at −2.", "A shallow level's depth isn't the hybrid's own, since the model takes the mass and permittivity that the study in r²SCAN used."]}, "run_times": ["HSE06 single point, with a search for lower states, in our DFT code (48 atoms): 139 s on 8 vCPUs (AMD EPYC).", "HSE06 relaxation, with a search for lower states, in our DFT code, 6 runs (48 atoms): 68 to 561 s each on 8 vCPUs (AMD EPYC, Intel Xeon).", "HSE06 band edges of the host in our DFT code (3 atoms): 7 s on 16 vCPUs (AMD EPYC).", "HSE06 relaxation of the host's own cell in our DFT code (3 atoms): 12 s on 8 vCPUs (AMD EPYC).", "HSE06 band edges of the host in our DFT code (3 atoms): 26 s on 8 vCPUs (Intel Xeon).", "DD-RSH-CAM single point, with a search for lower states, in our DFT code (48 atoms): 165 s on 8 vCPUs (AMD EPYC).", "DD-RSH-CAM relaxation, with a search for lower states, in our DFT code, 6 runs (48 atoms): 103 to 1,215 s each on 8 vCPUs (AMD EPYC, Intel Xeon).", "DD-RSH-CAM band edges of the host in our DFT code (3 atoms): 7 s on 16 vCPUs (AMD EPYC).", "DD-RSH-CAM relaxation of the host's own cell in our DFT code (3 atoms): 15 s on 8 vCPUs (Intel Xeon).", "DD-RSH-CAM band edges of the host in our DFT code (3 atoms): 17 s on 8 vCPUs (Intel Xeon).", "HSE06 single point of a reference in our DFT code, 2 runs (12 to 32 atoms): 18 to 44 s each on 8 vCPUs (AMD EPYC).", "r²SCAN+rVV10 single point, with a search for lower states, in our DFT code, 2 runs (48 atoms): 48 to 67 s each on 8 vCPUs (AMD EPYC).", "r²SCAN+rVV10 single point of a reference in our DFT code, 2 runs (12 to 32 atoms): 3 to 9 s each on 8 vCPUs (AMD EPYC, Intel Xeon)."]}